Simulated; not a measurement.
{"formula": "Ca3BiN", "space_group": "Pm-3m", "property": "point defect", "of": {"defect": "Bi on N's site"}, "method": {"name": "r²SCAN supercell at one k-point, searched from several starting structures in PBEsol, relaxed in VASP, given its energies by single points in our DFT code, corrected for its size, and set against HSE06's band edges", "program": "VASP 6.6.1 for the supercells' structures, with our DFT code for their energies, our DFT code for the band edges and the permittivity, and pydefect 0.10.1 for the correction", "known_error": "This sort of defect wasn't checked systematically, but donors' levels deeper than 0.1 eV were 0.4 eV from measured ones on average, and anion vacancies' 0.6 eV; formation energies were 0.5 eV off for Schottky and Frenkel pairs, nearly all in halides, and a like calculation of neutral oxygen vacancies was 0.8 eV off. All those tests but the oxygen vacancies' had VASP's energies for the supercells, and not our DFT code's. The cells weren't relaxed again in our DFT code, which would usually change the energies only slightly."}, "notes": ["The remaining notes are on the crystal's structure and ground state.", "The ground state's two gaps alone don't show whether spin–orbit coupling has inverted the bands.", "Without spin–orbit coupling, the gap in r²SCAN of a compound of Pb, Bi or Po can be far wider than the real one, as it is in PbTe and Bi₂Te₃.", "With spin–orbit coupling a gap in r²SCAN is usually too narrow, unless the bands are inverted, so it needn't be nearer the real one than the gap without."], "caution": "Some of these results are doubtful; see the notes after them.", "structure": {"cell": {"a": 4.885}, "sites": [["Ca", "3c", 0, 0.5, 0.5], ["Bi", "1a", 0, 0, 0], ["N", "1b", 0.5, 0.5, 0.5]], "relaxed_in": "r²SCAN", "starting_structure": "a measured one from the Crystallography Open Database"}, "values": {"host_band_gap_eV": 1.05, "stable_charges": [1, 0], "transition_levels": [{"charges": "+1/0", "above_valence_band_eV": 0.04, "below_conduction_band_eV": 1.01}], "formation_energy_with_fermi_level_at_valence_band_top_eV": {"+2": 4.21, "+1": 3.78, "0": 3.82}, "formation_energy_with_fermi_level_in_mid_gap_eV": 3.82, "growth_for_these_energies": {"favours_the_defect": "most", "chemical_potentials_from_elements_at_0_K_eV": {"Bi": -0.51, "N": -1.32}, "in_equilibrium_with": ["solid Ca₃Bi₂ from our own calculations"]}, "opposite_growth": {"chemical_potentials_from_elements_at_0_K_eV": {"Bi": -2.35, "N": -1.03}, "in_equilibrium_with": ["solid Ca₃N₂ from the Materials Project"], "adds_to_formation_energy_eV": 2.13}, "unpaired_electrons": {"+1": 1, "0": 0}}, "ground_state": {"method": "r²SCAN", "program": "our DFT code", "energy_above_hull_meV_per_atom": 0, "magnetic_order": "none"}, "notes_on_the_results": {"notes": ["Charges from +4 to −2 were calculated, in a supercell of 50 atoms whose images lie 10.9 Å apart. There, at one mean-value k-point, away from Γ, VASP relaxed 20 defect structures with PBEsol, and then, with r²SCAN, the best at each charge that the defect held. A relaxation stops, often at its first step in the second functional, once it is predicted to gain under 4 meV more in the first or 8 meV in the second, and that gain is counted. One that runs out of steps may have up to 50 meV left. The size correction (after Kumagai and Oba) uses a static permittivity of 24.", "Aligned by the mean electrostatic potential, HSE06's valence-band top lies 0.25 eV below r²SCAN's, and its conduction-band bottom 0.10 eV above r²SCAN's, whose gap is 0.70 eV with the supercell's settings. These values leave out spin–orbit coupling, which narrows the ground state's gap by 0.34 eV. Unless it is said below, a deep level stays put while those edges move, so its depth changes by that edge's shift.", "The formation energies and levels are from single points in our DFT code with r²SCAN, at the same k-point, on the structures that VASP relaxed: the perfect cell's and the defect's at charges of +4, +3, +2, +1 and 0. The elements' energies are our DFT code's too, as the chemical potentials are. The structures, the spins and the orbitals that decide which states count are VASP's. So are r²SCAN's own gap and band edges above.", "At a charge of 0, it has 6 Ca at 2.77 Å, where N had 6 Ca at 2.44 Å. At a charge of +1, with one unpaired electron and 41% of the atoms' spin on one Bi, it has 6 Ca at 2.79 Å, where N had 6 Ca at 2.44 Å.", "With the Fermi level at the valence-band top, the formation energy is 5.92 eV at a charge of +4 and 4.81 eV at +3. By these runs those charges are never stable, and in a larger cell the defect may not keep them.", "N₂ is taken as no richer than at 1000 K and 1 bar, and all else is at 0 K. The supercell's shape and volume were held, and the strain around this Bi reaches its images, so the formation energies may be too high or too low.", "At a charge of +2, where it isn't stable, the last carriers may be the band's own, which only so small a cell holds near the defect. The level (+1/0) lies inside r²SCAN's own valence band, and would leave the gap if it moved with that edge to HSE06's. The level (+1/0) lies so near the valence-band top that the charge +1 may not be stable. An electron that might trap itself beside it wasn't sought. Only the nearest neighbours are listed, so longer bonds may be left out."]}, "run_times": {"this_property": ["Our DFT code, HSE06 single point (5 atoms, 128 k-points): 8 s on 16 vCPUs (AMD EPYC).", "Our DFT code, r²SCAN single point with band energies (5 atoms, 256 k-points, bands at 4 k-points): 8 s on 4 vCPUs (Intel Xeon).", "Our DFT code, r²SCAN DFPT Γ-point phonons, permittivity and Born charges with their ground state (5 atoms, 500 k-points, 2,916-point k-mesh for the density and further k-points of its own for the field's response): 59 s on 4 vCPUs (AMD EPYC 9R45).", "pydefect, finite-size charge corrections, 23 runs: 2 to 3 s each on 4 vCPUs, summing to 50 s.", "Our DFT code, r²SCAN single point, 6 runs (50 atoms, 1 k-point): from 20 s to 2.1 min (spin-polarised, charged cell) on 4 vCPUs (Intel Xeon), summing to 8.1 min.", "Its runs, timed or not, include those on the perfect crystal, and any on an element, but not those behind its hull of competing phases."]}}